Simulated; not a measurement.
{"formula": "Mg2SeS", "space_group": "I-42d", "property": "orbital make-up of the electronic states", "method": {"name": "r²SCAN, with Löwdin's projections of the states", "program": "our DFT code", "known_error": "In our tests on 61 crystals, our DFT code and VASP agreed within 0.05 eV on a centre and 1 point on a share nine times in ten, but another choice of orbitals often changes a share by 10 to 60% of itself, and typically moves a centre by 0.1 eV, or by 0.3 for an early metal's d and 0.7 for a metal's p."}, "notes": ["Our DFT code projects the states on free atoms' orbitals, made orthogonal by Löwdin's method, and our own script averages over energy, so counts and shares are approximate.", "A shell's centre is the mean energy of the middle 80% of its filled states, over all its element's atoms, and its marks are the means around their 10% and 90% points. Its count includes its share of the bonds, so a formally empty shell has one too.", "Energies are from the valence-band top, and states are counted down to −17 eV. A shell may have gaps between its marks, so its centre is a mean and needn't be a level. Weight in a distant band can pull a mark far out, and the centre too.", "The shares of the highest filled and the lowest empty state are means over any states that are degenerate with them. Those within 0.3 eV can differ, since a flatter band nearby can outweigh that state.", "These states are calculated without spin–orbit coupling, which would split Se 4p.", "The remaining notes are on the crystal's structure and ground state.", "The gap in r²SCAN is typically 20 to 30% too narrow, by our tests."], "caution": "Some of these results are doubtful; see the notes after them.", "structure": {"cell": {"a": 5.806, "c": 11.587}, "sites": [["Mg", "8d", 0.266, 0.25, 0.125], ["Se", "4a", 0, 0, 0], ["S", "4b", 0, 0, 0.5]], "relaxed_in": "r²SCAN", "starting_structure": "a calculated one from the Alexandria database"}, "values": {"filled_shells": {"Se 4p": {"electrons_per_atom": 5.4, "centre_eV": -1.11, "lower_mark_eV": -2.7, "upper_mark_eV": -0.2}, "S 3p": {"electrons_per_atom": 5.5, "centre_eV": -1.63, "lower_mark_eV": -2.8, "upper_mark_eV": -0.5}}, "shares_within_0.3_eV_of_the_valence_band_top_percent": {"Se 4p": 75, "S 3p": 23, "the rest": 3}, "shares_within_0.3_eV_of_the_conduction_band_bottom_percent": {"Se 4p": 2, "S 3p": 2, "the rest": 96}, "shares_of_the_highest_filled_state_percent": {"Se 4p": 70, "S 3p": 28, "the rest": 2}, "shares_of_the_lowest_empty_state_percent": {"the rest": 100}}, "ground_state": {"method": "r²SCAN", "program": "our DFT code", "energy_above_hull_meV_per_atom": 22, "magnetic_order": "none"}, "notes_on_the_results": {"notes": ["The rest of the states lies in shells that aren't named, such as most elements' outer s, or in no orbital, as between the atoms. At the conduction-band bottom it is so large that the named shells are a poor description. Most metals' empty p shells aren't projected on, so their neighbours' counts and shares take in part of that weight."]}, "run_times": {"this_property": ["Our DFT code, r²SCAN single point with density of states (8 atoms, 5×5×5 k-mesh, 11×11×11 k-mesh for the density of states): 10 s on 16 vCPUs (AMD EPYC)."]}}